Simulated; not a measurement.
{"film": "TiSi2", "face": "C49-TiSi₂(021)", "precursor": "Ti(C6H6)2", "co_reactants": ["Si2Cl6", "H2"], "abbreviations": {"C6H6": "benzene, C6H6"}, "about": "A calculated cycle of thermal atomic layer deposition (ALD), in growth on one face of the film itself, so it says nothing of nucleation on another material. Its values are calculated, and use a measurement only where they say so. The precursor and the process may never have been tried, and volatility wasn't calculated. * marks an adsorbed species, (g) a gas and (s) a solid. Formulas show which atoms are joined, and no multiple bonds.", "caveat": "In rev-vdW-DF2's tests of this slab with Cl, CO and an adatom, a finer k-mesh than the energies' moved an energy of adsorption by up to 0.010 eV (0.7%), a wider cell (where the site was the same) by 0.01 eV (0.8%), and more held layers by 0.04 eV (3.3%), where the percentages are of those energies' mean size. By rev-vdW-DF2's static energies this ending would take up more Si even at the film's Si-poor limit, so a lone fragment here binds to a face that would probably be partly covered. The solid TiSi2 of a cycle's reactions is the usual form, against which this one's static energy is -0.015 eV an atom in rev-vdW-DF2. The film is taken to be this form of the crystal, though it may grow in another, or be amorphous.", "series": ["Thermal ALD on C49-TiSi₂(021) with Si2Cl6 and then H2, in which the metal's precursor changes", "Thermal ALD on C49-TiSi₂(021) from Ti(C6H6)2, in which the co-reactant changes", "Thermal ALD from Ti(C6H6)2 and Si2Cl6 and then H2, in which the film or its face changes"], "conditions": "Ti(C6H6)2 at 10 Pa for 2 s, then Si2Cl6 at 100 Pa for 10 s, then H2 at 100 Pa for 10 s, each followed by 5 s in vacuum.", "method": {"slab": "The slab was cut from the crystal at rev-vdW-DF2's lattice (a = 3.537, b = 13.585, c = 3.572 Å), and is 8.6 Å thick, with its lowest 56% of atoms held and Si outermost. In rev-vdW-DF2 it had the lowest surface energy, by only 0.1%, of 34 endings of 9 low-index faces that aren't polar, each in its smallest cell, at chemical potentials midway between those of the film's equilibria with its two neighbouring solids.", "dft": "Plane-wave PAW DFT in our DFT code. Each adsorbed fragment and each step was calculated alone on a slab about 11 to 14 Å wide. Learned potentials proposed poses and paths, and rev-vdW-DF2 gave the structures and the adsorbates' harmonic vibrations. r²SCAN+rVV10, optB88-vdW and RPBE are single points on those. optB88-vdW is close kin to rev-vdW-DF2, so their agreement shows little. RPBE has no dispersion, and can leave a molecule unbound on those structures, which acts as a false barrier to its landing, so its kinetics means little for bulky precursors.", "network": "The steps were listed by rule: the loss of each ligand, the scissions of small fragments, chosen transfers of H and of ligands, and the ways to volatile products. A step outside that list may be faster. A metal complex or silane that any of our cycles doses is taken only in the pose in which it lands, even where a step makes it on the face. Some have a form that is lower by 0.2 to about 2 eV, so such a step can be far too slow. A larger ligand breaks down only by the one or two routes that a rough search with the learned potential PET-MAD found easiest, and takes H in one order. That choice matters: for one Ru precursor, adding other cycles' carbon fragments cut the growth 7 to 600 times, and the precursor's own deposition thousands of times.", "rates": "Harmonic transition-state theory, on the adsorbates' own modes less a saddle's lowest, with those under 50 cm⁻¹ raised to that, and ideal gases with their full entropy. There's no tunnelling, and equivalent paths count once. Diffusion and a molecule's landing in its adsorbed state are assumed to have no barrier. An atom joins or leaves a solid, with no barrier, as a bare adatom. On a flat face a lone one usually lies well above the solid, so the last ligand may leave more easily at a real step or island. A metal atom can also do so with one of the face's O, as at a kink, and in a further run with one halogen. Either can give etching, which may or may not be real. Where DFT's layers of a compound film's own elements, or of Al or Zn, gather into islands, atoms also pass straight between those and the solids, which can speed etching as well as growth, though a step's values are a lone adatom's. Other atoms first have to leave theirs.", "simulation": "Our own mean-field rate equations, with 15 sites a nm² and nothing fitted to measurements, ran from the clean face for up to 100 cycles. Residues can go on building up for thousands, so even a growth that isn't marked as still changing may later fall, or stop. By-products never return, one with a metal, Si or B but no C or H leaves no faster than its vapour pressure in that functional allows (where it isn't also a reactant, and the calculated solids and 100 Pa of O2 can make it up; RPBE's is often many powers of ten above the others', and can give false etching), and the face keeps its structure. In a cycle, residues stay on top and block the face, and a solid that their chemical potentials favour is only noted. The precursor was also run by itself, on the steps that all its cycles on this face share, and once more with its metal's carbides, nitrides, oxides and phosphides free to grow and one atomic layer of the film within reach. Any carbon of its own can also become graphite, with no barrier, in a third such run, and in no other. In those three its own O, and its N except on a nitride, are crowded as its other fragments are. No other solid has a surface of its own, so the model can miss the growth of an oxide that ends a real window. The cycles ended sooner only where they repeated exactly, or were very slow to integrate. Any others are marked as still changing if their deposit varied by over 5% plus 0.005 atoms a nm² in the last 30, unless they swing. A swing's mean can depend on the time steps. The metal and each calculated compound of the film's two elements can grow, with no barrier to nucleation or to mixing, though a bare metal atom reaches a compound only through its pure solid, and one atomic layer of the earlier film can react in each cycle, or in the whole of a reactant's run by itself. Many windows rest on that depth. Si or B that nothing takes up stays adsorbed, so its dose limits itself by assumption. Bare foreign adatoms that are under 1e-20 a site name no solid, unless the face also holds islands of them, or bare carbon chains.", "crowding": "A fragment's binding weakens as in DFT's layers of it, or of one with the same two or more atoms other than H, and steeply beyond the densest, which a small cell can make too sharp for a large ligand. Any other, and NH3, is raised by the layer's spreading pressure times its van der Waals footprint, and if it's volatile by at most its binding. Any attraction in DFT's layers is left out, unless single atoms gather into islands. A gas with a calculated vapour pressure counts as volatile above 1e-4 Pa, a sharp switch that can itself start or stop the growth. Only this cycle's own layers lend their curves, so another cycle on this face may crowd the same fragment differently. A molecule that may lie on top of the layer takes almost no room, so one that evaporates slowly can pile up past a layer. A metal complex's saddle is raised as its reactants are, and any other by the mean of its two sides. There are no hydrogen bonds between unlike species, so NH3 and H2O are hindered too much. In 5678 of our rev-vdW-DF2 calculations of a fragment or a saddle in a layer of another, made after this rule was chosen, the mean rise was 0.52 eV, and 0.80 eV by this rule, whose mean error was 0.50 eV (77% of the rises' mean size). 40% of those layers were of O, CO, Cl or F, and 75% on pure metals. A full layer can jam, since a step's products need their whole size in it, which can give a false lack of growth. Growth can be very sensitive to those sizes: making one residue 7% smaller cut one cycle's a hundredfold, and giving fragments that differ only in H their own sizes, in place of one, moved some onsets by over 200 K, in several functionals alike. The model also assumes that H crowds only H, that bare metal atoms crowd only each other, that a co-reactant's own O, N, halogen, Si, B, Al or Zn species crowd only each other (but for O beside a halide or oxide precursor), and that all the rest crowd each other. In DFT's layers those groups do crowd each other. The assumption stands in for a real layer's defects and for reactions on top of it, so the groups' amounts can add up to more than a real face holds. One further run has a single group. Where a layer was calculated in two cells, and its lone fragment binds more strongly in the wider one than in the narrower, that gain is left out, as is any smaller repulsion."}, "checks_against_measurements": ["This model missed our pass mark against published processes (70% of each outcome right, and temperatures within 50 K, better than guessing their median and 75% in order). So did an earlier version, whose cases guided its changes. It ran at its own doses, on flat faces, and is fitted to no case, but wasn't built blind to any. Growth counted, self-limited or not, at any temperature that the paper tried, unless one foreign solid stayed favoured. The figures are rev-vdW-DF2's. Its new cases are too few for a pass. Of 6 processes that grew the metal, it grew it in 3, but all of those are just old cases with one more dose. In 6 that grew an oxide or a nitride, it grew no metal, but nothing else either. For 7 precursors, its temperatures of decomposition were a mean 219 K from the published ones (42% of the absolute temperature; +162 K with its sign), or 120 K (23%; +40 K) if their carbon can become graphite, against 85 K for guessing their median. Many of the published ones are only upper bounds, and one is disputed. On the old cases, which are no test of the changes, it grew the metal in 19 of the 24 that did (RPBE in 4, and rev-vdW-DF2 in 2 if every adsorbate crowds every other), and wrongly in 3 of the 11 that didn't. It was off by 78 K (16%; +58 K) in 18 lowest reported temperatures of growth, against 47 K for guessing, and by 267 K (50%; +255 K) in 8 of decomposition, or 126 K (24%; +37 K) with graphite, against 86 K. Temperatures outside 50 to 650 °C count as those ends, and without graphite 9 of the 15 precursors didn't decompose below 650 °C. Most of the processes that grew the metal burn the ligands of Ru, Rh or Ir, and none confirms the model's growth from a chloride, or of a silicide or an aluminide.", "The model also missed our pass mark on published processes for Co, Cu, Ni, Pt, W and four nitrides, with no silicide or aluminide among them. They were listed beforehand, but the model was then changed after runs on closely related cycles, and a few weren't calculated. In rev-vdW-DF2 it grew the metal in 13 of 15 that did (7 if every adsorbate crowds every other, and 4 in RPBE), though two of those were only a Cu precursor's own decomposition. The count stayed at 13 until more of nitrogen's steps were added, which made it 14, but that came after these results had been seen, so the gain is no test. It grew the metal in just 2 of 12 more that had been set aside as poorer tests. It grew a conducting nitride in 2 of 10 that did, and only from 450 °C. Of 28 that gave an oxide, another nitride or nothing, it wrongly grew the conductor in 11 (4 with that crowding), and nothing in 14. With O₂ or O₃ as the only co-reactant, all 12 processes of Co, Cu, Ni and W really gave oxides, but it gave the metal in 7. It was off by a mean 122 K (23% of the absolute temperature; +89 K with its sign) in 11 lowest reported temperatures of growth, most of all on the nitrides, against 79 K for guessing their median. In 11 temperatures of decomposition, many only bounds and none on Cu or Ni, it was off by 264 K (51%; +264 K), or 135 K (26%; +84 K) with graphite, against 66 K. Those figures count as 650 °C the 2 that didn't grow below that, and the 7 that didn't decompose (1 with graphite).", "Against the tabulated enthalpies of 26 whole reactions of 12 precursors (halides, carbonyls and RuO₄), for each molecule of precursor, the mean absolute error was 1.57 eV (47% of the mean size) in rev-vdW-DF2, 1.59 (47%) in r²SCAN+rVV10, 1.94 (57%) in optB88-vdW and 1.76 (52%) in RPBE. Every one was too far uphill in every method, so the methods' spread doesn't show this error. VASP repeated three of them in all but RPBE, and was a further 0.05 to 0.36 eV uphill (2% to 13% of the error). In rev-vdW-DF2, 93 differences between them of over 0.3 eV (5.1 on average) were 15% off, and 95% had the right sign. So rev-vdW-DF2 missed our pass mark (0.5 eV and 15%). For 3 that burn two precursors' ligands, the mean absolute error was 5.53 eV (8.9% of the mean size) in rev-vdW-DF2, 4.46 (7.1%) in r²SCAN+rVV10, 5.67 (9.1%) in optB88-vdW and 4.88 (7.8%) in RPBE. So rev-vdW-DF2 missed our pass mark (the same).", "Against 15 barriers of small molecules on Ru, Rh, Ir and NiAl, derived from measurements (three are those of functionals that match molecular beams, one of them RPBE), the mean absolute error was 0.41 eV (46% of the mean size) in rev-vdW-DF2, 0.50 (55%) in r²SCAN+rVV10, 0.35 (39%) in optB88-vdW and 0.16 (18%) in RPBE. On average rev-vdW-DF2 put the 7 from the gas 0.56 eV (77%) too low, the 5 splittings on the surface 0.29 eV (31%) too low and the 3 recombinations 0.28 eV (22%) too high. In rev-vdW-DF2, 29 differences between them of over 0.2 eV (0.87 on average) were 58% off, and 86% had the right sign. So rev-vdW-DF2 missed our pass mark (0.2 eV and 25%, with differences under 50% off and 85% right in sign). RPBE met it. Trends between faces are barely tested. No measured case had a halogen, a precursor or a large ligand, or was on Mo or a silicide.", "Against 9 binding energies of H, O and small molecules on Ru, Rh and Ir, derived from measurements, the mean absolute error was 0.33 eV (29% of the mean size) in rev-vdW-DF2, 0.49 (43%) in r²SCAN+rVV10, 0.33 (29%) in optB88-vdW and 0.29 (25%) in RPBE. In rev-vdW-DF2, all of them were too strong. RPBE's error is mostly that of NH₃ and two alkanes, which it binds too weakly or not at all. In rev-vdW-DF2, 7 differences between them of over 0.2 eV (0.61 on average) were 25% off, and 100% had the right sign. So rev-vdW-DF2 missed our pass mark (0.2 eV and 25%, with differences under 50% off and 85% right in sign). Trends between faces are barely tested. No measured case had a halogen, a precursor or a large ligand, or was on Mo or a compound."], "this_network": {"fragments": 76, "steps": {"with a saddle": 89, "with no saddle on their lowest proposed path": 1, "with an estimated top": 3, "dropped, since a fragment of theirs falls apart by itself": 1}, "layers": 13}, "how_steps_are_given": "Each functional's list is the reaction energy and the barrier (electronic, in eV), and log10 of the rate constant per second at 200, 300 and 400 °C. All are for the bare face, and count from reactants that lie apart, so crowding changes them. A rate is the constant times each reactant's coverage, and a landing's is for one site at its dose's pressure. The bonds and the prefactor are rev-vdW-DF2's, and the prefactor goes with the electronic barrier at 300 °C. The lists of fastest steps rank only scissions, chosen transfers and desorption, and not additions or most other reverse steps, which may be faster.", "cycle": {"simulation": "rev-vdW-DF2's at 600 °C", "outcome": "self-limited growth, off the film's composition, with solid TiC favoured", "its last cycle's balance for each Ti atom, to two figures, without traces but with side reactions, which an endless supply of gas can make huge": "2 Ti(C6H6)2(g) + 0.53 Si2Cl6(g) + 0.14 H2(g) → 0.033 Ti5Si4(s) + 0.82 TiSi(s) + 0.94 TiCl3(g) + 2.1 C6H6(g) + 0.084 SiCl2(g) + 0.057 C2H4(g) + 5.4 C2H2(g) + 0.13 HCl(g)", "route": "One closed route along that cycle's net flows, for one unit of TiSi. Others run beside it, so its net reaction needn't be the balance. On balance this route takes up no H2.", "net": {"reaction": "2 Ti(C6H6)2(g) + 1/2 Si2Cl6(g) → TiSi(s) + TiCl3(g) + 2 C6H6(g) + 6 C2H2(g)", "electronic energy, and free energy at 200, 300 and 400 °C with each gas at 1 bar, in eV": {"rev-vdW-DF2": [12.48, 6.62, 5.52, 4.41], "r²SCAN+rVV10": [12.96, 7.1, 6.0, 4.89], "optB88-vdW": [12.05, 6.2, 5.09, 3.98], "RPBE": [10.01, 4.16, 3.05, 1.94]}, "agreement": "The functionals agree on the sign at 300 °C, where they differ by up to 2.95 eV, or 60% of its mean size.", "by_other_methods": {"about": "Enthalpy at 298 K, partly from measurement. The gases and the solid's free atoms are in each method, in Gaussians, with rev-vdW-DF2's vibrations. The atoms condense by their elements' measured enthalpies of sublimation (CRC Handbook, 2000), and a compound forms from its elements in rev-vdW-DF2. It has no spin–orbit coupling, whose lowering of a heavy atom would put deposition further downhill. No rate or simulation uses it. Against the tabulated enthalpies of 12 reductions of gaseous halides and oxides by H₂, the mean absolute error was 0.46 eV (20% of the mean size) in ωB97M-V, 0.55 (23%) in ωB97M(2) and 0.35 (15%) in CCSD(T). So ωB97M-V missed our pass mark (0.5 eV and 15%). On the 26 reactions by which the slabs' methods were checked, the mean absolute error was 0.72 eV (21% of the mean size) in ωB97M-V, 0.85 (25%) in ωB97M(2) and 0.32 (9.4%) in CCSD(T). On the 3 that burn ligands, the mean absolute error was 1.68 eV (2.7% of the mean size) in ωB97M-V, 1.68 (2.7%) in ωB97M(2) and 0.32 (2.1%) in CCSD(T) (on the 1 that gave a value). No scored case had Rh or Ir.", "enthalpy_at_25_°C_eV": {"CCSD(T)": 10.89, "ωB97M-V": 9.77, "ωB97M(2)": 10.97}}}, "doses": [{"dose": "Ti(C6H6)2", "sum": "2 Ti(C6H6)2(g) + 8/5 Si* → 2/5 Ti5Si4(s) + 2 C6H6(g) + 6 H2(g) + 6 C2*", "steps": [{"step": "Ti(C6H6)2(g) → Ti(C6H6)2*", "times": "2", "rev-vdW-DF2": [-0.89, 0.0, 3.8, 3.7, 3.7], "r²SCAN+rVV10": [-0.98, 0.0, 3.8, 3.7, 3.7], "optB88-vdW": [-1.01, 0.0, 3.8, 3.7, 3.7], "RPBE": [0.12, 0.12, -2.5, -1.9, -1.5]}, {"step": "Ti(C6H6)2* → Ti(C6H6)* + C6H6*", "times": "2", "note": "Its top isn't a converged saddle, but is held where a learned potential's was.", "rev-vdW-DF2": [-2.13, 0.21, 10.3, 10.7, 10.9], "r²SCAN+rVV10": [-2.24, 0.14, 11.1, 11.3, 11.5], "optB88-vdW": [-2.12, 0.21, 10.3, 10.7, 11.0], "RPBE": [-1.99, 0.31, 9.2, 9.8, 10.2], "log10_prefactor": 12.5}, {"step": "Ti(C6H6)* → Ti(cyclo[CCHCHCHCHCH])* + H*", "times": "2", "rev-vdW-DF2": [0.39, 2.0, -6.8, -3.5, -1.1], "r²SCAN+rVV10": [0.36, 2.1, -7.9, -4.3, -1.8], "optB88-vdW": [0.42, 2.09, -7.8, -4.2, -1.7], "RPBE": [0.51, 2.14, -8.3, -4.7, -2.1], "bonds_at_the_saddle": "C–H 1.62 Å", "log10_prefactor": 14.1}, {"step": "Ti(cyclo[CCHCHCHCHCH])* → Ti* + cyclo[CCHCHCHCHCH]*", "times": "2", "rev-vdW-DF2": [0.94, -8.2, -4.5, -1.8], "r²SCAN+rVV10": [0.95, 2.14, -9.3, -5.4, -2.6], "optB88-vdW": [0.86, 1.95, -7.3, -3.7, -1.2], "RPBE": [0.76, 2.07, -8.5, -4.7, -2.0], "bonds_at_the_saddle": "Ti–C 2.40 Å", "log10_prefactor": 13.5}, {"step": "C6H6* → C6H6(g)", "times": "2", "rev-vdW-DF2": [0.49, 0.49, 10.6, 11.3, 11.8], "r²SCAN+rVV10": [0.51, 0.51, 10.4, 11.1, 11.6], "optB88-vdW": [0.58, 0.58, 9.6, 10.5, 11.1], "RPBE": [-0.18, 0.0, 13.0, 13.1, 13.1], "log10_prefactor": 15.6}, {"step": "cyclo[CCHCHCHCHCH]* → CHCHCHCHCHC*", "times": "2", "rev-vdW-DF2": [0.36, 1.13, 1.0, 2.9, 4.2], "r²SCAN+rVV10": [0.25, 1.21, 0.2, 2.2, 3.7], "optB88-vdW": [0.48, 1.26, -0.4, 1.8, 3.3], "RPBE": [0.85, 1.67, -4.7, -1.8, 0.2], "bonds_at_the_saddle": "C–C 2.15 Å", "log10_prefactor": 12.8}, {"step": "CHCHCHCHCHC* → CHCHCCHCHC* + H*", "times": "2", "rev-vdW-DF2": [-0.63, 0.7, 7.0, 8.1, 8.9], "r²SCAN+rVV10": [-0.63, 0.85, 5.5, 6.8, 7.8], "optB88-vdW": [-0.6, 0.71, 7.0, 8.1, 8.9], "RPBE": [-0.31, 0.79, 6.1, 7.4, 8.3], "bonds_at_the_saddle": "C–H 1.57 Å", "log10_prefactor": 14.3}, {"step": "CHCHCCHCHC* → CCHCHCCHC* + H*", "times": "2", "rev-vdW-DF2": [0.5, 0.89, 5.7, 7.1, 8.2], "r²SCAN+rVV10": [0.45, 0.9, 5.6, 7.1, 8.1], "optB88-vdW": [0.47, 0.9, 5.6, 7.0, 8.1], "RPBE": [0.35, 0.75, 7.2, 8.4, 9.2], "bonds_at_the_saddle": "C–H 1.59 Å", "log10_prefactor": 15.0}, {"step": "CCHCHCCHC* → CCHCHC* + CHC*", "times": "2", "rev-vdW-DF2": [0.37, 1.13, 1.1, 3.1, 4.5], "r²SCAN+rVV10": [0.36, 1.37, -1.5, 1.0, 2.7], "optB88-vdW": [0.41, 1.26, -0.3, 1.9, 3.5], "RPBE": [0.43, 1.43, -2.1, 0.4, 2.2], "bonds_at_the_saddle": "C–C 2.11 Å", "log10_prefactor": 13.0}, {"step": "CCHCHC* → CHCHC* + C*", "times": "2", "rev-vdW-DF2": [-0.46, 1.37, -1.1, 1.4, 3.2], "r²SCAN+rVV10": [-0.46, 1.48, -2.2, 0.5, 2.4], "optB88-vdW": [-0.51, 1.33, -0.6, 1.8, 3.5], "RPBE": [-0.29, 1.39, -1.3, 1.2, 3.0], "bonds_at_the_saddle": "C–C 2.14 Å", "log10_prefactor": 13.5}, {"step": "CHCHC* → CHCC* + H*", "times": "2", "rev-vdW-DF2": [0.44, 1.53, -1.4, 1.2, 3.0], "r²SCAN+rVV10": [0.39, 1.6, -2.2, 0.5, 2.4], "optB88-vdW": [0.44, 1.59, -2.0, 0.7, 2.6], "RPBE": [0.52, 1.63, -2.5, 0.3, 2.2], "bonds_at_the_saddle": "C–H 1.34 Å", "log10_prefactor": 14.6}, {"step": "CHCC* → C2* + CH*", "times": "2", "rev-vdW-DF2": [0.15, 1.49, -2.3, 0.4, 2.2], "r²SCAN+rVV10": [0.05, 1.68, -4.3, -1.3, 0.8], "optB88-vdW": [0.21, 1.51, -2.5, 0.2, 2.1], "RPBE": [0.09, 1.6, -3.4, -0.6, 1.4], "bonds_at_the_saddle": "C–C 2.12 Å", "log10_prefactor": 13.5}, {"step": "CH* + C* → CHC*", "times": "2", "rev-vdW-DF2": [0.67, 1.46, -2.6, 0.1, 2.0], "r²SCAN+rVV10": [0.9, 1.62, -4.4, -1.4, 0.7], "optB88-vdW": [0.71, 1.52, -3.3, -0.5, 1.5], "RPBE": [0.62, 1.4, -2.0, 0.6, 2.4], "bonds_at_the_saddle": "C–C 1.98 Å", "log10_prefactor": 12.9}, {"step": "CHC* → C2* + H*", "times": "4", "rev-vdW-DF2": [0.37, 1.25, 1.1, 3.2, 4.7], "r²SCAN+rVV10": [0.26, 1.29, 0.8, 2.9, 4.5], "optB88-vdW": [0.4, 1.29, 0.8, 2.9, 4.5], "RPBE": [0.35, 1.34, 0.1, 2.4, 4.0], "bonds_at_the_saddle": "C–H 1.50 Å", "log10_prefactor": 14.2}, {"step": "2 H* → H2*", "times": "6", "note": "Its top is the highest of several saddles.", "rev-vdW-DF2": [0.77, 0.95, 3.6, 5.5, 6.8], "r²SCAN+rVV10": [0.99, 1.16, 1.5, 3.7, 5.3], "optB88-vdW": [0.72, 0.92, 4.0, 5.9, 7.1], "RPBE": [0.57, 0.84, 4.9, 6.5, 7.7], "bonds_at_the_saddle": "H–H 0.77 Å", "log10_prefactor": 13.9}, {"step": "H2* → H2(g)", "times": "6", "rev-vdW-DF2": [0.05, 0.05, 11.1, 11.0, 11.0], "r²SCAN+rVV10": [0.04, 0.04, 11.2, 11.1, 11.0], "optB88-vdW": [0.06, 0.06, 11.0, 10.9, 10.9], "RPBE": [-0.01, 0.0, 11.7, 11.5, 11.4], "log10_prefactor": 11.5}, {"step": "Ti* → Ti(s)", "times": "2", "reaction_energy_eV": {"rev-vdW-DF2": 0.47, "r²SCAN+rVV10": 0.6, "optB88-vdW": 0.43, "RPBE": 0.49}}, {"step": "1/2 Ti(s) + Si* → 1/2 TiSi2(s)", "times": "4", "reaction_energy_eV": {"rev-vdW-DF2": -0.81, "r²SCAN+rVV10": -0.82, "optB88-vdW": -0.71, "RPBE": -0.78}}, {"step": "5/6 TiSi2(s) → 1/6 Ti5Si4(s) + Si*", "times": "12/5", "reaction_energy_eV": {"rev-vdW-DF2": 0.17, "r²SCAN+rVV10": 0.1, "optB88-vdW": 0.05, "RPBE": 0.15}}]}, {"dose": "Si2Cl6", "sum": "2/5 Ti5Si4(s) + 1/2 Si2Cl6(g) → TiSi(s) + TiCl3(g) + 8/5 Si*", "steps": [{"step": "Si2Cl6(g) → Si2Cl6*", "times": "1/2", "rev-vdW-DF2": [-0.48, 0.0, 4.7, 4.4, 4.0], "r²SCAN+rVV10": [-0.49, 0.0, 4.7, 4.5, 4.1], "optB88-vdW": [-0.64, 0.0, 4.7, 4.7, 4.6], "RPBE": [0.4, 0.4, -4.2, -3.2, -2.5]}, {"step": "Si2Cl6* → SiCl2SiCl3* + Cl*", "times": "1/2", "rev-vdW-DF2": [-1.21, 0.42, 8.0, 8.8, 9.3], "r²SCAN+rVV10": [-1.3, 0.58, 6.3, 7.4, 8.1], "optB88-vdW": [-1.14, 0.5, 7.2, 8.1, 8.8], "RPBE": [-0.65, 0.9, 3.0, 4.6, 5.8], "bonds_at_the_saddle": "Si–Cl 2.29 Å", "log10_prefactor": 12.5}, {"step": "SiCl2SiCl3* → SiCl3* + SiCl2*", "times": "1/2", "rev-vdW-DF2": [-0.61, 0.55, 6.9, 7.9, 8.6], "r²SCAN+rVV10": [-0.71, 0.75, 4.9, 6.2, 7.2], "optB88-vdW": [-0.51, 0.65, 5.9, 7.1, 8.0], "RPBE": [-0.48, 0.75, 4.8, 6.2, 7.2], "bonds_at_the_saddle": "Si–Si 2.71 Å", "log10_prefactor": 12.8}, {"step": "SiCl3* → SiCl2* + Cl*", "times": "1/2", "rev-vdW-DF2": [-0.6, 0.35, 8.8, 9.5, 9.9], "r²SCAN+rVV10": [-0.65, 0.55, 6.8, 7.8, 8.5], "optB88-vdW": [-0.5, 0.42, 8.1, 8.8, 9.4], "RPBE": [-0.47, 0.42, 8.1, 8.9, 9.4], "bonds_at_the_saddle": "Cl–Si 2.39 Å", "log10_prefactor": 12.6}, {"step": "SiCl2* → SiCl* + Cl*", "rev-vdW-DF2": [-0.72, 0.4, 8.2, 9.0, 9.5], "r²SCAN+rVV10": [-0.73, 0.6, 6.2, 7.3, 8.0], "optB88-vdW": [-0.6, 0.45, 7.7, 8.5, 9.1], "RPBE": [-0.56, 0.66, 5.4, 6.7, 7.5], "bonds_at_the_saddle": "Si–Cl 2.38 Å", "log10_prefactor": 12.5}, {"step": "SiCl* → Cl* + Si*", "rev-vdW-DF2": [-0.18, 0.71, 5.0, 6.3, 7.2], "r²SCAN+rVV10": [-0.22, 0.82, 3.9, 5.4, 6.4], "optB88-vdW": [-0.23, 4.7, 6.0, 7.0], "RPBE": [0.05, 0.78, 4.3, 5.7, 6.7], "bonds_at_the_saddle": "Si–Cl 2.57 Å", "log10_prefactor": 12.6}, {"step": "Ti5Si4(s) + Si* → 5 TiSi(s)", "times": "2/5", "reaction_energy_eV": {"rev-vdW-DF2": -0.54, "r²SCAN+rVV10": -0.6, "optB88-vdW": -0.45, "RPBE": -0.51}}, {"step": "TiSi(s) + Si* → TiSi2(s)", "reaction_energy_eV": {"rev-vdW-DF2": -0.1, "r²SCAN+rVV10": 0.0, "optB88-vdW": 0.03, "RPBE": -0.07}}, {"step": "1/2 TiSi2(s) → 1/2 Ti(s) + Si*", "times": "2", "reaction_energy_eV": {"rev-vdW-DF2": 0.81, "r²SCAN+rVV10": 0.82, "optB88-vdW": 0.71, "RPBE": 0.78}}, {"step": "Ti(s) → Ti*", "reaction_energy_eV": {"rev-vdW-DF2": -0.47, "r²SCAN+rVV10": -0.6, "optB88-vdW": -0.43, "RPBE": -0.49}}, {"step": "Ti* + Cl* → TiCl*", "rev-vdW-DF2": [-0.67, 0.54, 7.0, 8.0, 8.7], "r²SCAN+rVV10": [-0.66, 0.69, 5.4, 6.7, 7.6], "optB88-vdW": [0.46, 7.9, 8.7, 9.3], "RPBE": [-0.89, 0.64, 5.9, 7.1, 7.9], "bonds_at_the_saddle": "Ti–Cl 2.95 Å", "log10_prefactor": 12.8}, {"step": "TiCl* + Cl* → TiCl2*", "rev-vdW-DF2": [0.32, 0.61, 6.3, 7.5, 8.2], "r²SCAN+rVV10": [0.4, 0.54, 7.1, 8.1, 8.8], "optB88-vdW": [0.3, 0.57, 6.8, 7.8, 8.6], "RPBE": [0.35, 0.37, 8.9, 9.6, 10.1], "bonds_at_the_saddle": "Ti–Cl 3.16 Å", "log10_prefactor": 12.8}, {"step": "TiCl2* + Cl* → TiCl3*", "rev-vdW-DF2": [0.18, 0.63, 5.9, 7.1, 7.9], "r²SCAN+rVV10": [0.18, 0.71, 5.0, 6.3, 7.3], "optB88-vdW": [0.02, 0.45, 7.8, 8.6, 9.2], "RPBE": [0.4, 0.49, 7.4, 8.3, 9.0], "bonds_at_the_saddle": "Ti–Cl 3.35 Å", "log10_prefactor": 12.6}, {"step": "TiCl3* → TiCl3(g)", "rev-vdW-DF2": [2.46, 2.46, -7.1, -2.7, 0.3], "r²SCAN+rVV10": [2.42, 2.42, -6.6, -2.3, 0.6], "optB88-vdW": [2.48, 2.48, -7.3, -2.9, 0.2], "RPBE": [0.9, 0.9, 9.5, 11.0, 12.0], "log10_prefactor": 18.9}]}, {"dose": "H2", "sum": "6 H2(g) + 6 C2* → 6 C2H2(g)", "steps": [{"step": "H2(g) → H2*", "times": "6", "rev-vdW-DF2": [-0.05, 0.0, 5.8, 5.7, 5.7], "r²SCAN+rVV10": [-0.04, 0.0, 5.8, 5.7, 5.7], "optB88-vdW": [-0.06, 0.0, 5.8, 5.7, 5.7], "RPBE": [0.01, 0.01, 5.8, 5.7, 5.7]}, {"step": "H2* → 2 H*", "times": "6", "note": "Its top is the highest of several saddles.", "rev-vdW-DF2": [-0.77, 0.18, 8.2, 8.5, 8.7], "r²SCAN+rVV10": [-0.99, 0.16, 8.4, 8.7, 8.9], "optB88-vdW": [-0.72, 0.2, 8.0, 8.4, 8.6], "RPBE": [-0.57, 0.27, 7.2, 7.7, 8.1], "bonds_at_the_saddle": "H–H 0.77 Å", "log10_prefactor": 10.1}, {"step": "C2* + H* → CHC*", "times": "6", "rev-vdW-DF2": [-0.37, 0.89, 4.1, 5.8, 6.9], "r²SCAN+rVV10": [-0.26, 1.03, 2.7, 4.5, 5.9], "optB88-vdW": [-0.4, 0.88, 4.2, 5.8, 6.9], "RPBE": [-0.35, 0.99, 3.0, 4.9, 6.1], "bonds_at_the_saddle": "C–H 1.50 Å", "log10_prefactor": 13.6}, {"step": "CHC* + H* → C2H2*", "times": "6", "rev-vdW-DF2": [-0.1, 0.41, 8.8, 9.5, 10.0], "r²SCAN+rVV10": [-0.15, 0.45, 8.3, 9.1, 9.7], "optB88-vdW": [-0.12, 0.44, 8.4, 9.2, 9.7], "RPBE": [-0.25, 0.41, 8.7, 9.5, 10.0], "bonds_at_the_saddle": "C–H 1.56 Å", "log10_prefactor": 13.1}, {"step": "C2H2* → C2H2(g)", "times": "6", "rev-vdW-DF2": [2.42, 2.42, -7.8, -3.4, -0.4], "r²SCAN+rVV10": [2.62, 2.62, -9.9, -5.2, -1.9], "optB88-vdW": [2.34, 2.34, -6.9, -2.7, 0.2], "RPBE": [1.76, 1.76, -0.8, 2.3, 4.5], "log10_prefactor": 17.8}]}]}, "competing_reactions": {"fastest_steps_of_each_reactant_and_ligand": {"Ti(C6H6)2*": [{"step": "Ti(C6H6)2* → Ti(C6H6)* + C6H6*", "values": "as above"}, {"step": "Ti(C6H6)2* → Ti(C6H6)2(g)", "rev-vdW-DF2": [0.89, 0.89, 8.4, 9.8, 10.8], "r²SCAN+rVV10": [0.98, 0.98, 7.4, 9.0, 10.1], "optB88-vdW": [1.01, 1.01, 7.1, 8.7, 9.9], "RPBE": [-0.12, 0.0, 13.0, 13.1, 13.1], "log10_prefactor": 17.6}, {"step": "Ti(C6H6)2* → Ti(cyclo[CCHCHCHCHCH])(C6H6)* + H*", "rev-vdW-DF2": [-1.4, 0.46, 8.1, 8.7, 9.2], "r²SCAN+rVV10": [-1.56, 0.45, 8.1, 8.7, 9.2], "optB88-vdW": [-1.35, 0.55, 7.0, 7.8, 8.4], "RPBE": [-0.73, 1.11, 1.1, 3.0, 4.3], "bonds_at_the_saddle": "C–H 1.70 Å", "log10_prefactor": 12.7}], "Si2Cl6*": [{"step": "Si2Cl6* → Si2Cl6(g)", "rev-vdW-DF2": [0.48, 0.48, 12.6, 13.1, 13.1], "r²SCAN+rVV10": [0.49, 0.49, 12.5, 13.1, 13.1], "optB88-vdW": [0.64, 0.64, 10.9, 11.9, 12.5], "RPBE": [-0.4, 0.0, 13.0, 13.1, 13.1], "log10_prefactor": 17.3}, {"step": "Si2Cl6* → SiCl2SiCl3* + Cl*", "values": "as above"}, {"step": "Si2Cl6* → 2 SiCl3*", "note": "Its top isn't a converged saddle, but is held where a learned potential's was. In DFT further bonds parted beyond its top.", "rev-vdW-DF2": [-1.22, 4.3, 5.6, 6.6], "r²SCAN+rVV10": [-1.37, 0.84, 3.2, 4.7, 5.8], "optB88-vdW": [-1.15, 0.82, 3.5, 5.0, 6.0], "RPBE": [-0.66, 1.35, -2.2, 0.3, 2.0], "log10_prefactor": 12.2}], "H2*": [{"step": "H2* → H2(g)", "values": "as above"}, {"step": "H2* → 2 H*", "values": "as above"}], "C6H6*": [{"step": "C6H6* → C6H6(g)", "values": "as above"}, {"step": "C6H6* → cyclo[CCHCHCHCHCH]* + H*", "rev-vdW-DF2": [-0.36, 1.11, 1.9, 3.7, 5.0], "r²SCAN+rVV10": [-0.51, 1.12, 1.8, 3.6, 4.9], "optB88-vdW": [-0.28, 1.25, 0.4, 2.5, 3.9], "RPBE": [-0.01, 1.47, -1.9, 0.6, 2.3], "bonds_at_the_saddle": "C–H 1.54 Å", "log10_prefactor": 13.5}]}, "the_precursor_alone": {"about": "One dose and purge of the precursor on the clean face at 400 °C, in rev-vdW-DF2's simulation.", "gases_given_off_less_taken_up_per_nm2": {"Ti(C6H6)2(g)": -2.8, "C6H6(g)": 2.8, "H2(g)": 0.84}, "left_on_each_nm2": {"Si*": 3.8, "Ti(C6H6)*": 1.5, "Ti(cyclo[CCHCHCHCHCH])*": 1.2, "C*": 0.17, "CHCC*": 0.15}, "one_of_its_routes": "Ti(C6H6)2(g) → Ti(C6H6)* + C6H6(g)", "steps": [{"step": "Ti(C6H6)2(g) → Ti(C6H6)2*", "values": "as above"}, {"step": "Ti(C6H6)2* → Ti(C6H6)* + C6H6*", "values": "as above"}, {"step": "C6H6* → C6H6(g)", "values": "as above"}]}, "by_thermodynamics": {"about": "Each reactant's most favourable overall reaction by itself or with the film, whatever its rate, among the calculated solids and this network's gases, by rev-vdW-DF2's free energy at 300 °C.", "Ti(C6H6)2": {"reaction": "11/3 TiSi2(s) + Ti(C6H6)2(g) → 22/3 SiC(s) + 14/3 TiC(s) + 6 H2(g)", "electronic energy, and free energy at 200, 300 and 400 °C with each gas at 1 bar, in eV": {"rev-vdW-DF2": [-7.34, -10.82, -11.26, -11.71], "r²SCAN+rVV10": [-8.46, -11.94, -12.38, -12.83], "optB88-vdW": [-8.57, -12.06, -12.5, -12.94], "RPBE": [-3.39, -6.87, -7.31, -7.76]}, "agreement": "The functionals agree on the sign at 300 °C, where they differ by up to 5.19 eV, or 48% of its mean size."}, "Si2Cl6": {"reaction": "3/2 TiSi2(s) + Si2Cl6(g) → 5 Si(s) + 3/2 TiCl4(g)", "electronic energy, and free energy at 200, 300 and 400 °C with each gas at 1 bar, in eV": {"rev-vdW-DF2": [-0.51, -0.89, -0.96, -1.03], "r²SCAN+rVV10": [-0.49, -0.87, -0.95, -1.02], "optB88-vdW": [-1.12, -1.5, -1.57, -1.64], "RPBE": [-0.65, -1.03, -1.1, -1.17]}, "agreement": "The functionals agree on the sign at 300 °C, where they differ by up to 0.62 eV, or 54% of its mean size."}, "H2": "none"}, "decomposition_in_the_gas": {"method": "Single points in Gaussian bases in our DFT code, on PBE0-D3(BJ) structures, for the single steps that a search with the learned potential OrbMol-v2 found likeliest. Saddles have transition-state theory's rates, and bonds that break without one a ceiling, from rejoining at every collision. The rates are for 10 Pa of the vapour in 100 Pa of N2, and are forward ones alone, so less is lost where the products rejoin. Surfaces, chains and routes of several steps aren't counted, and can be far faster. Against 5 measured rates of silanes' and aluminium alkyls' eliminations at high pressure, the rates were off by a mean factor of 18.1 in ωB97M-V, 19.8 in PBE0-D3(BJ) and 86.0 in r²SCAN-D4. As free-energy barriers, in ωB97M-V, 8 differences between them of over 0.2 eV (0.68 on average) were 29% off, and 100% had the right sign. So ωB97M-V missed our pass mark (tenfold, with differences under 50% off and 85% right in sign). No transition metal's rate was checked, nor the slowing at low pressure. These rates aren't in the simulation.", "Ti(C6H6)2": {"fastest_at_400_°C": "Ti(C6H6)2 → Ti(C6H6) + C6H6", "doubts": ["Some of these results are doubtful; see the notes after them."], "log10 of a ceiling on the calculated channels' forward rate per second at 200, 300 and 400 °C": {"ωB97M-V": [-10.7, -5.3, -1.5], "PBE0-D3(BJ)": [-13.1, -7.3, -3.2], "r²SCAN-D4": [-14.2, -8.2, -4.0], "ωB97M(2)": [-18.5, -11.7, -7.0], "CCSD(T)": [-18.9, -12.1, -7.3]}, "notes_on_the_results": {"doubts": ["The fastest channel, Ti(C6H6)2 → Ti(C6H6) + C6H6, needs a change of spin, so its real rate may be lower by many powers of ten.", "ωB97M-V's energy of Ti(C6H6)2 → Ti(C6H6) + C6H6 is 75 kJ/mol below CCSD(T)'s 360 (both electronic), so the main value is unsure.", "The energy of Ti(C6H6)2 → Ti(C6H6) + C6H6 by ωB97M(2) lies 39 kJ/mol outside the other functionals' 286 to 318 (all electronic). Either side may be wrong."]}}, "Si2Cl6": {"fastest_at_400_°C": "Si2Cl6 → SiCl4 + SiCl2", "log10 of the calculated channels' forward rate per second at 200, 300 and 400 °C": {"ωB97M-V": [-7.2, -3.5, -1.0], "PBE0-D3(BJ)": [-7.7, -3.9, -1.3], "r²SCAN-D4": [-7.7, -4.0, -1.3], "ωB97M(2)": [-8.3, -4.4, -1.7], "CCSD(T)": [-8.8, -4.8, -2.1]}}, "H2": {"fastest_at_400_°C": "H2 → 2 H", "log10 of a ceiling on the calculated channels' forward rate per second at 200, 300 and 400 °C": {"ωB97M-V": [-39.8, -31.6, -25.8], "PBE0-D3(BJ)": [-38.0, -30.1, -24.5], "r²SCAN-D4": [-39.4, -31.3, -25.6], "ωB97M(2)": [-39.8, -31.6, -25.8], "CCSD(T)": [-40.2, -31.9, -26.1]}}}}, "simulated_growth": {"about": "Simulated every 25 °C. Growth is the metal's atoms a nm² in the last cycle, and counts from 0.15. It's unlimited, as in chemical vapour deposition, if it's over 30 or if a dose of the precursor by itself still deposits over a quarter as much after 200 to 1,900 s of it, on the shared steps, which lack any traps or routes that this cycle's add. That deposit may then still be changing, by tenfold or more. What one reactant deposits otherwise is named at about that share, and etching is a net loss of the metal. Such rates assume an endless supply of gas. Self-limited growth needn't be saturated, since the cycle may clear the residues that stop a reactant by itself. A window is where growth is self-limited, the metal's share of the deposit is within 9 at.% of the film's, the precursor doesn't go on depositing with its residues, and no foreign solid is named. One is named only if it's favoured at the end of every dose (in unlimited growth, of the precursor's), among the elements and the incomplete set of compounds, nearly all binary, that were calculated. The face also has to hold over one atom a nm² of each of its foreign elements, even if only in whole ligands, so a solid may be favoured within a window too. Of several, the one that gains most for each of its atoms is named, though another may be more stable. All four functionals put every checked deposition from a halide, a carbonyl or RuO4 too far uphill, by about half of its enthalpy's mean size, so a lack of growth, or etching, may be false even where they agree.", "doubt": "Any metal from the precursor by itself grows at this compound face's rates, though it would soon cover the face, so such growth may be false. The precursor's carbon has no sink in the model's main runs, so any that stays shuts the face, and limits the growth by assumption. A lack of deposition by the precursor alone, or a window's upper end, is therefore no sign that it's stable. In the other limit, if its carbon can also become graphite with no barrier, which may be too easy, the precursor alone first goes on depositing at 400 °C in rev-vdW-DF2. Only bare C atoms and chains become graphite, so any other fragments can jam the face, and delay that by over 100 K. ", "rev-vdW-DF2": {"outcomes": {"50 to 75 °C": "no growth of TiSi2, with solid TiC favoured", "100 to 325 °C": "no growth of TiSi2, with solid C favoured", "350 to 575 °C": "no growth of TiSi2, with solid TiC favoured", "600 °C": "self-limited growth, off the film's composition, with solid TiC favoured", "625 to 650 °C": "self-limited growth, off the film's composition, with solid TiC favoured; the precursor by itself deposits more if its residues can form TiC"}, "°C": [100, 150, 200, 250, 300, 350, 400], "Ti in a cycle": [0, 0, 0, 0, 0, 0.025, 0.1], "Si in a cycle": [0, 0, 0, 0, 0, 0.024, 0.096], "Ti from the precursor alone, with no sink for its carbon": [0, 0, 0, 0, 0, 0.013, 0.015], "Ti from the precursor alone, if its residues can form solids, and its carbon graphite, with no barrier": [0, 0, 0, 0, 0, 0.014, 0.26], "still_changing_in_the_last_cycle": "350 °C", "C left in broken ligands by its first dose": [0.045, 0.071, 0.1, 0.14, 0.22, 1.0, 7.7], "at_400_°C_where_the_cycles_give_no_growth": {"left_on_each_nm2": {"Si*": 3.4, "C*": 3.3, "TiCl*": 0.31, "Ti(C6H6)*": 0.19}, "most_limiting_step": "None was confirmed. Making Ti(C6H6)2* → Ti(C6H6)* + C6H6* ten times faster both ways raises the growth a few cycles later from 0.1 to 0.34, the most of 22 tried that pile up no residue, but that gain fades. Over the last 20 of 200 more cycles the mean growth is 0.015 with that haste, and 0.1 without. No other step was followed so long."}}, "r²SCAN+rVV10": {"outcomes": {"50 to 75 °C": "no growth of TiSi2", "100 to 150 °C": "no growth of TiSi2, with solid SiC favoured", "175 to 200 °C": "no growth of TiSi2, with solid C favoured", "225 to 375 °C": "no growth of TiSi2, with solid SiC favoured", "400 to 425 °C": "no growth of TiSi2, with solid TiC favoured", "450 to 650 °C": "self-limited growth, off the film's composition, with solid TiC favoured"}, "°C": [100, 150, 200, 250, 300, 350, 400], "Ti in a cycle": [0, 0, 0, 0, 0, 0, 0.058], "Si in a cycle": [0, 0, 0, 0, 0, 0, 0.053], "Ti from the precursor alone, with no sink for its carbon": [0, 0, 0, 0, 0, 0, 0.022], "Ti from the precursor alone, if its residues can form solids, and its carbon graphite, with no barrier": [0, 0, 0, 0, 0, 0, 0.046], "still_changing_in_the_last_cycle": "425 to 450 and 550 °C", "C left in broken ligands by its first dose": [0, 0.0061, 0.01, 0.028, 0.048, 0.18, 1.8], "at_400_°C_where_the_cycles_give_no_growth": {"left_on_each_nm2": {"TiCl*": 2.6, "Ti(C6H6)*": 2.1, "Si*": 1.5, "CHCC*": 0.4}, "most_limiting_step": "Ti(C6H6)* → Ti* + C6H6*, in the dose and purge of H2. Its barrier on the bare face is 2.30 eV. Made ten times faster both ways, it raises the growth a few cycles later from 0.057 to 0.21, the most of 22 tried that pile up no residue. Over the last 20 of 200 more cycles the mean growth is 0.13 with that haste, and 0.00075 without. It makes a bare adatom, which real growth may not need."}}, "optB88-vdW": {"outcomes": {"50 °C": "no growth of TiSi2", "75 to 125 °C": "no growth of TiSi2, with solid SiC favoured", "150 to 275 °C": "no growth of TiSi2, with solid C favoured", "300 °C": "no growth of TiSi2, with solid SiC favoured", "325 to 450 °C": "no growth of TiSi2, with solid TiC favoured", "475 to 500 °C": "self-limited growth, off the film's composition, with solid TiC favoured", "525 to 650 °C": "self-limited growth, off the film's composition, with solid TiC favoured; the precursor by itself deposits more if its residues can form TiC"}, "°C": [100, 150, 200, 250, 300, 350, 400], "Ti in a cycle": [0, 0, 0, 0, 0.011, 0.063, 0.098], "Si in a cycle": [0, 0, 0, 0, 0, 0.061, 0.092], "Ti from the precursor alone, with no sink for its carbon": [0, 0, 0, 0, 0, 0.021, 0], "Ti from the precursor alone, if its residues can form solids, and its carbon graphite, with no barrier": [0, 0, 0, 0, 0, 0.066, 0.96], "earlier_cycles_that_did_grow_where_the_last_doesn't,_if_ten_or_more": {"350 °C": 10}, "C left in broken ligands by its first dose": [0, 0, 0, 0.015, 0.031, 0.2, 2.0], "at_400_°C_where_the_cycles_give_no_growth": {"left_on_each_nm2": {"C*": 3.7, "Si*": 3.5, "TiCl*": 0.27}, "most_limiting_step": "Ti(C6H6)2* → Ti(C6H6)* + C6H6*, in the dose and purge of Ti(C6H6)2. Its barrier on the bare face is 0.21 eV. Made ten times faster both ways, it raises the growth a few cycles later from 0.098 to 0.58, the most of 28 tried that pile up no residue. Over the last 20 of 200 more cycles the mean growth is 0.57 with that haste, and 0.098 without."}}, "RPBE": {"outcomes": {"50 to 650 °C": "no growth of TiSi2"}, "°C": [100, 150, 200, 250, 300, 350, 400], "Ti in a cycle": [0, 0, 0, 0, 0, 0, 0], "Si in a cycle": [0, 0, 0, 0, 0, 0, 0], "Ti from the precursor alone, with no sink for its carbon": [0, 0, 0, 0, 0, 0, 0], "Ti from the precursor alone, if its residues can form solids, and its carbon graphite, with no barrier": [0, 0, 0, 0, 0, 0, 0], "C left in broken ligands by its first dose": [0, 0, 0, 0, 0, 0, 0], "at_400_°C_where_the_cycles_give_no_growth": {"left_on_each_nm2": {"Si*": 3.8}, "most_limiting_step": "Ti(C6H6)2* → Ti(C6H6)* + C6H6*, in the dose and purge of Ti(C6H6)2. Its barrier on the bare face is 0.31 eV. Made ten times faster both ways, it raises the growth a few cycles later from 0.00097 to 0.0096, the most of 3 tried that pile up no residue. Over the last 20 of 200 more cycles the mean growth is 0.0096 with that haste, and 0.00097 without."}}, "rev-vdW-DF2, if every adsorbate crowds every other": {"50 to 75 °C": "no growth of TiSi2, with solid SiC favoured", "100 to 350 °C": "no growth of TiSi2, with solid C favoured", "375 to 400 °C": "no growth of TiSi2, with solid TiC favoured", "425 to 525 °C": "self-limited growth, off the film's composition, with solid TiC favoured", "550 °C": "self-limited growth, off the film's composition, with solid TiC favoured; the precursor by itself deposits more if its residues can form TiC", "575 to 650 °C": "unlimited growth, off the film's composition, with solid TiC favoured"}, "rev-vdW-DF2, if a metal atom can join or leave the film with one halogen, as at a kink": {"50 to 75 °C": "no growth of TiSi2, with solid TiC favoured", "100 to 325 °C": "no growth of TiSi2, with solid C favoured", "350 to 575 °C": "no growth of TiSi2, with solid TiC favoured", "600 °C": "self-limited growth, off the film's composition, with solid TiC favoured", "625 to 650 °C": "self-limited growth, off the film's composition, with solid TiC favoured; the precursor by itself deposits more if its residues can form TiC"}}, "one_simulated_cycle": {"about": "Cycle 19 of rev-vdW-DF2's simulation at 600 °C, on each nm². Only the largest amounts are given.", "doses": [{"dose": "Ti(C6H6)2", "gases_given_off_less_taken_up": {"H2(g)": 0.8, "C6H6(g)": 0.32, "Ti(C6H6)2(g)": -0.3, "C2H2(g)": 0.0087}, "left_after_its_purge": {"Si*": 3.7, "C*": 3.0, "C2*": 1.1, "CHCC*": 0.086}, "change_in_solids": {"TiSi(s)": -0.92, "Ti5Si4(s)": 0.24, "TiSi2(s)": -0.032}}, {"dose": "Si2Cl6", "gases_given_off_less_taken_up": {"TiCl3(g)": 0.15, "Si2Cl6(g)": -0.082, "H2(g)": 0.024, "SiCl2(g)": 0.013}, "left_after_its_purge": {"Si*": 3.7, "C*": 3.0, "C2*": 1.1}, "change_in_solids": {"TiSi(s)": 1.1, "Ti5Si4(s)": -0.26, "TiSi2(s)": 0.04}}, {"dose": "H2", "gases_given_off_less_taken_up": {"H2(g)": -0.84, "C2H2(g)": 0.83, "HCl(g)": 0.019, "C2H4(g)": 0.0088}, "left_after_its_purge": {"Si*": 3.7, "C*": 3.7}, "change_in_solids": {"TiSi(s)": -0.071}}]}, "simulated_window_up_to_400_°C": {"rev-vdW-DF2": "none", "r²SCAN+rVV10": "none", "optB88-vdW": "none", "RPBE": "none", "agreement": "No functional has one.", "rev-vdW-DF2, if every adsorbate crowds every other": "none", "rev-vdW-DF2, if a metal atom can join or leave the film with one halogen, as at a kink": "none"}}